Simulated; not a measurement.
{"formula": "Sb2O3", "space_group": "Fd-3m", "property": "relaxed structure and ground state", "method": {"name": "AM05", "program": "VASP 6.6.1", "in_general": "The crystal is relaxed with density functional theory in VASP, a plane-wave PAW code, using AM05, a GGA functional, with spin. DFT starts from a learned potential's guess (PET-MAD or PET-OMat) where that lies near the starting structure, and from the starting structure too where the guess goes far. A few collinear magnetic orders are tried wherever a moment survives, and the relaxation keeps the starting symmetry unless such an order lowers it. All this is at 0 K, for perfectly ordered crystals, without zero-point energy, spin–orbit coupling, a Hubbard U or long-range dispersion forces. VASP gives the energies, forces and stresses, and our own optimiser moves the atoms and the cell, with the stress corrected for the finite cutoff."}, "values": {"volume_Å3_per_atom": 18.04, "density_g_per_cm3": 5.37, "band_gap_eV": 3.33, "least_direct_gap_eV": 3.53, "magnetic_order": "none"}, "structure": {"origin_choice": 2, "cell": {"a": 11.301}, "sites": [["Sb", "32e", 0.2387, 0.2387, 0.2387], ["O", "48f", 0.3117, 0.125, 0.125]], "relaxed_in": "AM05", "starting_structure": "a measured one from the Crystallography Open Database", "before_relaxation": {"space_group": "Fd-3m", "origin_choice": 2, "cell": {"a": 11.152}, "sites": [["Sb", "32e", 0.2397, 0.2397, 0.2397], ["O", "48f", 0.3113, 0.125, 0.125]]}}, "measured": ["Measured at an unlisted temperature: a = 11.152 Å (Svensson, Acta Crystallographica B, 1975; COD 9007609). The relaxed volume is 4.1% larger. In the measured cell, the relaxed fractional coordinates put every atom within 0.02 Å of its measured place."], "notes_on_the_results": {"notes": ["Relaxed Sb₂O₃: space group Fd-3m, 20 atoms in the primitive cell, 18.04 Å³ per atom, 5.37 g/cm³", "Neighbours: Sb has 3 O at 2.00 Å [SbO₃ trigonal pyramid]. O has 2 Sb at 2.00 Å (131° apart). The shortest Sb–Sb distance is 3.63 Å.", "The strongest bonds, judged by their lengths, form separate Sb₄O₆ groups, and the shortest contact between those is Sb–O at 2.96 Å.", "Elemental O couldn't be calculated in AM05, so there is no formation energy.", "Magnetism: no moments survive from a start with parallel spins.", "Band gap (AM05): 3.33 eV, indirect, from a point near k = (0.67, 0.67, 0) to Γ. The least direct gap is 3.53 eV, at a point near k = (0.22, 0, 0). Here k is in the reciprocal axes of the conventional cell."]}, "run_times": {"this_calculation": ["VASP, AM05 single point (20 atoms, 16 k-points, spin-polarised, light settings): 61 s on 32 vCPUs (AMD EPYC).", "The learned potential PET-OMat, finite-difference Hessian to precondition DFT's relaxation, 2 runs (20 atoms): 7 to 10 s each on 4 vCPUs (Intel Xeon).", "VASP, AM05 relaxation, 2 runs (20 atoms): 2.1 min (4×4×4 k-mesh, 3 steps) and 3.5 min (16 k-points, 6 steps) on 32 vCPUs.", "VASP, AM05 single point with band energies, 2 runs (20 atoms, 3×3×3 k-mesh): 94 s (bands at 19 k-points) and 2.7 min (bands at 39 k-points) on 32 vCPUs (AMD EPYC).", "Together these used 5.8 vCPU-hours."]}}